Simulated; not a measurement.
{"series": "OBO* → BO* + O*, on the clean faces of conductors", "what_changes": "the face", "about": "These values are gathered from the members' own records, and the series may have further members that aren't given here. A pair of members is compared in the methods that have both. The methods disagree on it if two put it in opposite orders, each by more than any stated margin, and it's otherwise too close to tell if one is within that margin. Signs are counted likewise. A percentage is null where the mean size is within the margin. Agreement between methods doesn't show that they're right.", "quantities": [{"quantity": "the reaction's energy, in eV", "methods_and_checks": ["Plane-wave PAW DFT. rev-vdW-DF2 made the structures and vibrations, from starts that learned potentials proposed, and r²SCAN+rVV10, optB88-vdW and RPBE are single points on those structures. optB88-vdW is close kin to rev-vdW-DF2, so their agreement shows little, and RPBE has no dispersion, so it binds large fragments too weakly. A star marks what is adsorbed. Each fragment is alone in its cell on a clean face, where a film that grows is crowded and rough. Energies are electronic, with no zero-point energy unless they say so. Against 9 binding energies of H, O and small molecules on Ru, Rh and Ir, derived from measurements, the mean absolute error was 0.33 eV (29% of the mean size) in rev-vdW-DF2, 0.49 (43%) in r²SCAN+rVV10, 0.33 (29%) in optB88-vdW and 0.29 (25%) in RPBE. In rev-vdW-DF2, all of them were too strong. RPBE's error is mostly that of NH₃ and two alkanes, which it binds too weakly or not at all. In rev-vdW-DF2, 7 differences between them of over 0.2 eV (0.61 on average) were 25% off, and 100% had the right sign. So rev-vdW-DF2 missed our pass mark (0.2 eV and 25%, with differences under 50% off and 85% right in sign). Trends between faces are barely tested. No measured case had a halogen, a precursor or a large ligand, or was on Mo or a compound. No measured case had B, Si, P, a bare cluster or a C–C scission, and the error in an energy of formation grows with each atom."], "members": [{"member": "Ir(111)", "rev-vdW-DF2": 0.59, "r²SCAN+rVV10": 0.71, "optB88-vdW": 0.67, "RPBE": 0.55}, {"member": "Ir(211)", "rev-vdW-DF2": 0.21, "r²SCAN+rVV10": 0.17, "optB88-vdW": 0.34, "RPBE": 0.46}, {"member": "Mo(110)", "rev-vdW-DF2": -0.56, "r²SCAN+rVV10": -0.63, "optB88-vdW": -0.56, "RPBE": -0.54}, {"member": "Mo(321)", "rev-vdW-DF2": -0.14, "r²SCAN+rVV10": -0.21, "optB88-vdW": -0.11, "RPBE": -0.16}, {"member": "Rh(111)", "rev-vdW-DF2": 0.48, "r²SCAN+rVV10": 0.57, "optB88-vdW": 0.56, "RPBE": 0.46}, {"member": "Rh(211)", "rev-vdW-DF2": 0.3, "r²SCAN+rVV10": 0.34, "optB88-vdW": 0.34, "RPBE": 0.2}, {"member": "Ru(0001)", "rev-vdW-DF2": 0.06, "r²SCAN+rVV10": 0.0, "optB88-vdW": 0.14, "RPBE": 0.2}, {"member": "Ru(10-15)", "rev-vdW-DF2": -0.23, "r²SCAN+rVV10": -0.25, "optB88-vdW": -0.19, "RPBE": -0.29}], "agreement": {"margin": 0.05, "all methods but RPBE": {"on_each_member's_sign": {"agree": 7, "disagree": 0, "too_close_to_tell": 1}, "on_each_pair's_order": {"agree": 26, "disagree": 0, "too_close_to_tell": 2}}, "all methods": {"on_each_member's_sign": {"agree": 7, "disagree": 0, "too_close_to_tell": 1}, "on_each_pair's_order": {"agree": 24, "disagree": 1, "too_close_to_tell": 3}}, "r²SCAN+rVV10 against rev-vdW-DF2": {"on_each_member's_sign": {"agree": 7, "disagree": 0, "too_close_to_tell": 1}, "on_each_pair's_order": {"agree": 27, "disagree": 0, "too_close_to_tell": 1}, "mean_difference": -0.00125, "mean_absolute_difference_as_percent_of_the_mean_size": 19.8, "mean_absolute_difference_in_changes_between_members_as_percent_of_their_mean_size": 18.7}, "optB88-vdW against rev-vdW-DF2": {"on_each_member's_sign": {"agree": 8, "disagree": 0}, "on_each_pair's_order": {"agree": 27, "disagree": 0, "too_close_to_tell": 1}, "mean_difference": 0.06, "mean_absolute_difference_as_percent_of_the_mean_size": 18.7, "mean_absolute_difference_in_changes_between_members_as_percent_of_their_mean_size": 10.1}, "RPBE against rev-vdW-DF2": {"on_each_member's_sign": {"agree": 8, "disagree": 0}, "on_each_pair's_order": {"agree": 25, "disagree": 1, "too_close_to_tell": 2}, "mean_difference": 0.0213, "mean_absolute_difference_as_percent_of_the_mean_size": 25.3, "mean_absolute_difference_in_changes_between_members_as_percent_of_their_mean_size": 27.8}}}, {"quantity": "the barrier, as the rise from the reactants to the highest of them, the top and the products, in eV", "methods_and_checks": ["Plane-wave PAW DFT. rev-vdW-DF2 made the structures and vibrations, from starts that learned potentials proposed, and r²SCAN+rVV10, optB88-vdW and RPBE are single points on those structures. optB88-vdW is close kin to rev-vdW-DF2, so their agreement shows little, and RPBE has no dispersion, so it binds large fragments too weakly. A star marks what is adsorbed. Each fragment is alone in its cell on a clean face, where a film that grows is crowded and rough. Energies are electronic, with no zero-point energy unless they say so. Against 15 barriers of small molecules on Ru, Rh, Ir and NiAl, derived from measurements (three are those of functionals that match molecular beams, one of them RPBE), the mean absolute error was 0.41 eV (46% of the mean size) in rev-vdW-DF2, 0.50 (55%) in r²SCAN+rVV10, 0.35 (39%) in optB88-vdW and 0.16 (18%) in RPBE. On average rev-vdW-DF2 put the 7 from the gas 0.56 eV (77%) too low, the 5 splittings on the surface 0.29 eV (31%) too low and the 3 recombinations 0.28 eV (22%) too high. In rev-vdW-DF2, 29 differences between them of over 0.2 eV (0.87 on average) were 58% off, and 86% had the right sign. So rev-vdW-DF2 missed our pass mark (0.2 eV and 25%, with differences under 50% off and 85% right in sign). RPBE met it. Trends between faces are barely tested. No measured case had a halogen, a precursor or a large ligand, or was on Mo or a silicide. No measured case had B, Si, P, a bare cluster or a C–C scission, and the error in an energy of formation grows with each atom."], "members": [{"member": "Ir(111)", "rev-vdW-DF2": 1.52, "r²SCAN+rVV10": 1.57, "optB88-vdW": 1.59, "RPBE": 1.62}, {"member": "Ir(211)", "rev-vdW-DF2": 1.07, "r²SCAN+rVV10": 1.06, "optB88-vdW": 1.17, "RPBE": 1.33}, {"member": "Mo(110)", "rev-vdW-DF2": 0.56, "r²SCAN+rVV10": 0.55, "optB88-vdW": 0.57, "RPBE": 0.63}, {"member": "Mo(321)", "rev-vdW-DF2": 0.82, "r²SCAN+rVV10": 0.87, "optB88-vdW": 0.84, "RPBE": 0.76}, {"member": "Rh(111)", "rev-vdW-DF2": 1.37, "r²SCAN+rVV10": 1.43, "optB88-vdW": 1.46, "RPBE": 1.49}, {"member": "Rh(211)", "r²SCAN+rVV10": 1.54, "optB88-vdW": 1.57, "RPBE": 1.58}, {"member": "Ru(0001)", "rev-vdW-DF2": 1.03, "r²SCAN+rVV10": 1.06, "optB88-vdW": 1.11, "RPBE": 1.17}, {"member": "Ru(10-15)", "rev-vdW-DF2": 1.1, "r²SCAN+rVV10": 1.18, "optB88-vdW": 1.13, "RPBE": 1.05}]}]}